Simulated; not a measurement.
{"formula": "FeAs4", "space_group": "C222_1", "property": "band gap", "method": {"name": "HSE06, without phonons or spin–orbit coupling, but for the values that name the coupling", "program": "dft", "known_error": "In our tests on eight compounds of Cr, Fe, Co or Ni without moments, HSE06's gap was always wider than the measured one, by 0.5 to 2.3 eV, about as much as it lay above plain r²SCAN's."}, "notes": ["If this gap lies between the filled and the empty d levels of Fe, HSE06 may overstate it, since in pyrite it sets such levels over 1 eV farther apart than GW does (Zhang and Jiang, 2021, Front. Chem. 9, 747972).", "HSE06's band edges were sought on its k-mesh, at points where the ground state's bands lie at or near their edges, and where its own levels pointed to a narrower gap. So a place that symmetry doesn't fix is usually taken from those bands, and is only rough.", "Coordinates of k are in the reciprocal axes of the conventional cell.", "The remaining notes are on the crystal's structure and ground state.", "r²SCAN puts the magnetic metals Cr, Fe and Co too low in energy beside many of their compounds, so one that has been made can seem unstable, most of all where that element is among its competing phases."], "caution": "The crystal's structure or ground state is in some doubt; see the notes after the results.", "values": {"band_gap_eV": 1.5, "gap_type": "indirect", "valence_top_at": "zone-boundary point k = (0, 1, 0)", "conduction_bottom_at": "near k = (0.52, 0, 0.37)", "least_direct_gap_eV": 1.61, "least_direct_gap_at": "near k = (0, 1, 0.36)", "band_gap_with_spin_orbit_eV": 1.47}, "structure": {"cell": {"a": 5.389, "b": 10.97, "c": 5.931}, "sites": [["Fe", "4b", 0, 0.1787, 0.25], ["As", "8c", 0.1815, 0.1881, 0.6242], ["As", "8c", 0.2189, 0.4772, 0.7022]], "relaxed_in": "r²SCAN", "starting_structure": "a calculated one from the Alexandria database"}, "ground_state": {"method": "r²SCAN", "program": "dft", "energy_above_hull_meV_per_atom": 30, "band_gap_eV": 0.57, "magnetic_order": "none"}, "notes_on_the_results": {"notes": ["The gap with spin–orbit coupling is HSE06's, less the 0.03 eV that the coupling takes from the gap in r²SCAN on this structure.", "The remaining notes are on the crystal's structure and ground state.", "Another structure of this formula, one built by analogy with a form of FeP₄, in space group C2/c, lies 13 meV per atom below the crystal."]}, "run_times": {"this_property": ["HSE06 single point with band energies (10 atoms, 90 k-points, bands at 11 k-points): 42 s on 16 vCPUs (AMD EPYC).", "r²SCAN+SOC single point with band energies (10 atoms, 96 k-points, with a search for the band edges over many further k-points): 41 s on 16 vCPUs (AMD EPYC).", "Together these used 22 vCPU-minutes.", "Of these, the runs added for a study of the band edges with spin–orbit coupling (methods run: r²SCAN+SOC) used 11 vCPU-minutes.", "A calculation may also rest on runs that weren't added for it."]}}